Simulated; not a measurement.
{"formula": "AgCoRuF6", "space_group": "P-31c", "property": "magnetocrystalline anisotropy and orbital moments", "method": {"name": "r²SCAN with spin–orbit coupling, by second variation with a local stand-in for r²SCAN's exchange–correlation kernel in the spins' response", "program": "dft", "known_error": "On insulators with first-row d³ or high-spin d⁵ ions in our tests, it missed the measured anisotropy by up to 0.35 meV per magnetic atom."}, "notes": ["These values belong to the calculated collinear order, which may well not be the real one, and another order would have others.", "The finest k-mesh has 1,568 points, with 145 empty bands and a smearing of 0.1 eV.", "In the calculated order, spins are parallel out to 3.11 Å, and opposed in all of the Co–Ru pairs at 5.12 Å and in none of the Co–Co pairs at 5.38 Å. The real crystal's pattern can be another.", "The remaining notes are on the crystal's structure and ground state.", "r²SCAN+U can choose the wrong magnetic order, or give one to a crystal that really has none."], "caution": "Some of these results are doubtful; see the notes after them.", "values": {"anisotropy_constant_MJ_per_m3": null}, "structure": {"cell": {"a": 5.383, "c": 10.25}, "sites": [["Ag", "2b", 0, 0, 0], ["Co", "2c", "1/3", "2/3", 0.25], ["Ru", "2d", "2/3", "1/3", 0.25], ["F", "12i", 0.0063, 0.3577, 0.6477]], "relaxed_in": "r²SCAN+U (U = 2.3 eV on Co)", "starting_structure": "a calculated one from the Alexandria database"}, "ground_state": {"method": "r²SCAN+U", "program": "dft", "energy_above_hull_meV_per_atom": 56, "magnetic_order": "antiferromagnetic", "kind_of_order_is_decided_in_this_method": false}, "notes_on_the_results": {"notes": ["None of the figures below is given as a value, since r²SCAN loses the gap that the crystal has in its ground state.", "Spin–orbit coupling is added to the collinear state by second variation. In r²SCAN the spin moments within atomic spheres are Co ±2.63, Ru ±0.66, F ±0.05 μB. This calculation leaves out the U, so its moments and gap differ from the ground state's. The magnetic atoms are taken to be those of Co and Ru.", "The easy axis comes out as c. Spins at right angles to it, along [1 −1 0], cost 1.58 meV per magnetic atom more, so K = 3.93 MJ/m³, to within about 7.09 from the k-points and their smearing.", "Orbital moments within atomic spheres, in second variation, with the spins along c and then along [1 −1 0], and positive where parallel to the atom's spin: Co 0.301 and 0.105; Ru 0.003 and 0.131; F 0.000 and 0.002 μB.", "The remaining notes are on the crystal's structure and ground state.", "The magnetic order is undecided, since the lowest states are too close to rank with confidence.", "The gap depends on the order: in r²SCAN+U and on the same k-points, another state, with a net moment of 4.0 μB per formula unit, has a gap that is 0.06 eV narrower.", "The crystal has moments on Ru, which has no U, and in our tests on such compounds the gap in r²SCAN+U was typically a third of HSE06's.", "The ground state leaves out spin–orbit coupling, which is strong on Ru, and can change or remove the moments, and with them the order and any gap."]}, "run_times": {"this_property": ["r²SCAN single point with force-theorem magnetic anisotropy, 3 runs (18 atoms, spin-polarised): from 96 s (196 k-points) to 5.2 min (196 k-points, 1,568-point k-mesh for the non-self-consistent bands) on 16 vCPUs (AMD EPYC), summing to 8.4 min.", "pymatgen, Ewald sums of magnetic dipoles: 1 s on 4 vCPUs (AMD EPYC).", "Together these used 2.3 vCPU-hours."]}}